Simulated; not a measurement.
{"formula": "Cr4Zr3NbF24", "space_group": "Pm", "property": "dielectric response", "method": {"name": "r²SCAN+U (U = 1 eV on Cr) finite displacements for the vibrations and the Born charges, by forces and Berry phases, and PBEsol+U (U = 2.8 eV on Cr and 3.5 eV on Nb) perturbation theory for the electronic permittivity, at 0 K, in its magnetic order", "program": "dft", "known_error": "In our tests on magnetic insulators, nearly all with a U, PBEsol's electronic permittivity on its own structures was typically 17% above the measured one (17 crystals, whose mean errors ran from 5 to 40%), and in CrN, where it stood in as it does here, both permittivities were about 35% above those of one measured film, but no tested crystal had a moment on a 4d or 5d metal."}, "notes": ["But for a few atoms, the crystal's cell is nearly 4 copies of a smaller one. The smaller cell's bands and phonon branches are folded into this one's zone, so a gap may be direct, or a state or mode lie at Γ, only by that folding.", "The indices and the reflectance, at normal incidence, hold well below the gap and above the vibrations, and the polarisability is by Clausius and Mossotti's relation. A single permittivity is a mean over directions, and the single index and the reflectance follow from the mean electronic permittivity. The principal indices are listed lowest first, and the birefringence is their spread.", "Tensors have x along a and y in the plane of a and b, and a Born tensor is that of the atom at its site's listed position, with a row for each direction of the field. An element's sites are numbered in the structure's order.", "The listed frequencies are harmonic, at Γ and transverse, with each degenerate set given once, and a negative one is imaginary. Stability away from Γ wasn't calculated.", "The remaining notes are on the crystal's structure and ground state.", "r²SCAN+U can choose the wrong magnetic order, or give one to a crystal that really has none."], "caution": "Some of these results are doubtful; see the notes after them.", "structure": {"cell": {"a": 5.832, "b": 8.054, "c": 11.635, "beta": 90.07}, "sites": [["Cr", "1a", 0, 0, 0], ["Cr", "1a", 0.0078, 0, 0.4993], ["Cr", "1b", 0.4998, 0.5, 0.2488], ["Cr", "1b", 0.5097, 0.5, 0.7526], ["Zr", "1a", 0.4786, 0, 0.2453], ["Zr", "1a", 0.5298, 0, 0.7526], ["Zr", "1b", 0.0296, 0.5, 0.4993], ["Nb", "1b", 0.9793, 0.5, 0.0044], ["F", "1a", 0.1925, 0, 0.1423], ["F", "1a", 0.2543, 0, 0.3805], ["F", "1a", 0.2715, 0, 0.6438], ["F", "1a", 0.3316, 0, 0.8894], ["F", "1a", 0.7396, 0, 0.3531], ["F", "1a", 0.6697, 0, 0.1067], ["F", "1a", 0.7574, 0, 0.6175], ["F", "1a", 0.8137, 0, 0.856], ["F", "1b", 0.1581, 0.5, 0.1429], ["F", "1b", 0.2053, 0.5, 0.8837], ["F", "1b", 0.3016, 0.5, 0.3882], ["F", "1b", 0.2715, 0.5, 0.6278], ["F", "1b", 0.7025, 0.5, 0.1112], ["F", "1b", 0.7437, 0.5, 0.8775], ["F", "1b", 0.8162, 0.5, 0.3676], ["F", "1b", 0.7839, 0.5, 0.6149], ["F", "2c", 0.0245, 0.2487, 0.5003], ["F", "2c", 0.4812, 0.2521, 0.2466], ["F", "2c", 0.5246, 0.252, 0.7514], ["F", "2c", 0.9824, 0.2489, 0.0026]], "relaxed_in": "r²SCAN+U (U = 1 eV on Cr)", "starting_structure": "a calculated one from the Materials Project"}, "values": {"static_permittivity": null, "electronic_permittivity": 2.35, "ionic_permittivity": null, "refractive_index": 1.53, "principal_refractive_indices": [1.53, 1.533, 1.539], "birefringence": 0.009, "reflectance_below_the_gap": 0.044, "electronic_polarisability_Å3_per_formula_unit": 40.5, "static_permittivity_tensor": null, "electronic_permittivity_tensor": [[2.35, 0, 0], [0, 2.34, 0], [0, 0, 2.37]], "born_charges_e": [{"site": "Cr1", "mean": 2.42, "tensor": [[2.32, 0, 0.37], [0, 2.62, 0], [0.05, 0, 2.3]]}, {"site": "Cr2", "mean": 2.47, "tensor": [[2.37, 0, -0.14], [0, 2.52, 0], [-0.25, 0, 2.52]]}, {"site": "Cr3", "mean": 2.41, "tensor": [[2.35, 0, -0.54], [0, 2.56, 0], [-0.16, 0, 2.33]]}, {"site": "Cr4", "mean": 2.48, "tensor": [[2.44, 0, 0.38], [0, 2.56, 0], [0.19, 0, 2.43]]}, {"site": "Zr1", "mean": 4.76, "tensor": [[4.74, 0, -0.21], [0, 4.79, 0], [0.11, 0, 4.75]]}, {"site": "Zr2", "mean": 4.79, "tensor": [[4.76, 0, -0.04], [0, 4.79, 0], [0.14, 0, 4.83]]}, {"site": "Zr3", "mean": 4.89, "tensor": [[4.74, 0, 0.14], [0, 4.79, 0], [-0.1, 0, 5.15]]}, {"site": "Nb", "mean": 4.48, "tensor": [[4.57, 0, 0.05], [0, 4.5, 0], [-0.06, 0, 4.36]]}, {"site": "F1", "mean": -1.19, "tensor": [[-1.59, 0, -0.9], [0, -0.58, 0], [-0.88, 0, -1.4]]}, {"site": "F2", "mean": -1.24, "tensor": [[-1.46, 0, 0.97], [0, -0.59, 0], [0.99, 0, -1.68]]}, {"site": "F3", "mean": -1.2, "tensor": [[-1.53, 0, -0.87], [0, -0.62, 0], [-0.91, 0, -1.44]]}, {"site": "F4", "mean": -1.16, "tensor": [[-1.35, 0, 0.8], [0, -0.61, 0], [0.82, 0, -1.53]]}, {"site": "F5", "mean": -1.19, "tensor": [[-1.54, 0, -0.85], [0, -0.61, 0], [-0.9, 0, -1.41]]}, {"site": "F6", "mean": -1.16, "tensor": [[-1.35, 0, 0.84], [0, -0.61, 0], [0.78, 0, -1.5]]}, {"site": "F7", "mean": -1.24, "tensor": [[-1.48, 0, 0.96], [0, -0.58, 0], [0.98, 0, -1.67]]}, {"site": "F8", "mean": -1.22, "tensor": [[-1.61, 0, -0.94], [0, -0.59, 0], [-0.93, 0, -1.48]]}, {"site": "F9", "mean": -0.95, "tensor": [[-1.07, 0, -0.54], [0, -0.5, 0], [-0.67, 0, -1.29]]}, {"site": "F10", "mean": -1.04, "tensor": [[-1.36, 0, 0.67], [0, -0.5, 0], [0.9, 0, -1.25]]}, {"site": "F11", "mean": -1.26, "tensor": [[-1.5, 0, 0.87], [0, -0.58, 0], [1.07, 0, -1.69]]}, {"site": "F12", "mean": -1.27, "tensor": [[-1.51, 0, -0.97], [0, -0.58, 0], [-1.05, 0, -1.73]]}, {"site": "F13", "mean": -1.22, "tensor": [[-1.88, 0, 1.17], [0, -0.52, 0], [0.86, 0, -1.26]]}, {"site": "F14", "mean": -1.26, "tensor": [[-1.7, 0, -1.18], [0, -0.54, 0], [-1.01, 0, -1.53]]}, {"site": "F15", "mean": -1.26, "tensor": [[-1.51, 0, -0.92], [0, -0.6, 0], [-1.01, 0, -1.68]]}, {"site": "F16", "mean": -1.24, "tensor": [[-1.52, 0, 0.87], [0, -0.61, 0], [1.01, 0, -1.58]]}, {"site": "F17", "mean": -1.21, "tensor": [[-0.57, 0.01, -0.01], [-0.06, -2.46, 0], [0.01, 0.01, -0.6]]}, {"site": "F18", "mean": -1.2, "tensor": [[-0.57, 0.07, 0.03], [-0.05, -2.47, -0.02], [-0.01, 0.11, -0.56]]}, {"site": "F19", "mean": -1.21, "tensor": [[-0.57, 0.03, -0.01], [0.06, -2.47, 0], [0, -0.09, -0.58]]}, {"site": "F20", "mean": -1.18, "tensor": [[-0.47, -0.08, 0], [0.05, -2.54, -0.03], [0.02, -0.05, -0.53]]}], "infrared_active_frequencies_cm-1": [-28, -26, 35, 47, 48, 50, 53, 55, 57, 59, 60, 61, 68, 73, 86, 86, 87, 95, 114, 114, 118, 120, 130, 131, 132, 138, 140, 141, 144, 149, 151, 153, 157, 158, 164, 172, 172, 179, 179, 182, 187, 189, 191, 197, 197, 202, 203, 209, 211, 214, 216, 218, 222, 225, 228, 232, 233, 238, 240, 244, 247, 289, 305, 316, 326, 327, 342, 345, 355, 365, 445, 457, 478, 486, 501, 507, 510, 512, 513, 515, 516, 516, 521, 523, 528, 533, 592, 610, 626, 628, 633, 639, 644], "permittivity_that_each_adds": null, "other_optical_frequencies_cm-1": [], "highest_polar_longitudinal_frequency_cm-1": 647}, "ground_state": {"method": "r²SCAN+U", "program": "dft", "energy_above_hull_meV_per_atom": 43, "magnetic_order": "antiferromagnetic"}, "notes_on_the_results": {"notes": ["Perturbation theory here doesn't take r²SCAN with spin, so the electronic permittivity is PBEsol+U's, on the same structure. HSE06 gave no electronic permittivity. One of its runs stopped before its end. So PBEsol stood in for HSE06, with a U of 2.8 eV on Cr and 3.5 eV on Nb. In our tests PBEsol+U's value was 8 to 34% above HSE06's in seven magnets, and 81% in one with a narrow gap, so it doesn't compare well with another crystal's in HSE06.", "The static permittivity is too unsure to count as a result. A polar vibration, at 28i cm⁻¹, is too near zero to tell whether the crystal would distort, since for such a vibration a real frequency under 55 cm⁻¹ can't be told from an imaginary one. From the electrons and the real vibrations alone, the static permittivity would be 5.96 along b, and from 5.72 to 5.87 in the plane of a and c, with a mean of 5.85.", "The lowest optical vibration's kinetic energy is 100% F, and the highest one's 98% F.", "By site, the lowest vibration's kinetic energy is 14% F17, 13% F18, 12% F20 and 10% F19.", "With so narrow a gap the electronic permittivity can be far off.", "For comparison, the crystal was relaxed again and calculated wholly in PBEsol, with a U of 2.8 eV on Cr and 3.5 eV on Nb. Its volume there is 1.1% larger. Its gap on the k-mesh is then 1.99 eV. That gives a mean electronic permittivity of 2.32 and no firm static one, with the lowest vibration at 14i cm⁻¹. That relaxation, and any run in PBEsol with phonons or Berry phases, count in this record's times, but not in its values.", "The remaining notes are on the crystal's structure and ground state.", "The lowest calculated mixture of competing phases rests on the fitted energy of Cr, with which that metal's compounds are usually off by 0.1 eV for each of its atoms, and seldom by over 0.3. Alloys and other metal-rich compounds of Cr are left out in r²SCAN+U, and one of them might lower the mixture.", "The crystal has moments on Nb, which has no U, and in our tests on such compounds the gap in r²SCAN+U was typically a third of HSE06's."]}, "run_times": {"this_property": ["r²SCAN+U finite-difference Γ-point phonons with their ground state (64 atoms, 24 k-points, spin-polarised): 2.5 h on 16 vCPUs (AMD EPYC).", "r²SCAN+U single point with Berry-phase polarisation, 121 runs (64 atoms, 80 k-points, spin-polarised): 2.2 to 25 min each on 16 vCPUs, summing to 14 h.", "HSE06 single point, unfinished (64 atoms, 12 k-points, spin-polarised): 5.0 h on 16 vCPUs (Intel Xeon).", "PBEsol+U single point, 4 runs (64 atoms, spin-polarised): from 38 s (12 k-points) to 2.0 min (48 k-points) on 16 vCPUs (Intel Xeon), summing to 5.5 min.", "PBEsol+U search for the lowest filling of the orbitals (64 atoms, 2 k-points, spin-polarised, light settings): 2.2 min on 16 vCPUs (Intel Xeon).", "PBEsol+U single point with band energies, 5 runs (64 atoms, 48 k-points, spin-polarised): from 4.0 min (bands at 42 k-points) to 7.9 min (bands at 56 k-points) on 16 vCPUs (Intel Xeon), summing to 27 min.", "PBEsol+U DFPT permittivity and Born charges with their ground state (64 atoms, 18 k-points, further k-points of its own for the field's response, spin-polarised): 4.5 min on 16 vCPUs (AMD EPYC).", "PBEsol+U relaxation (64 atoms, 12 k-points, spin-polarised, 7 steps): 2.5 min on 16 vCPUs (Intel Xeon).", "PBEsol+U DFPT Γ-point phonons, permittivity and Born charges with their ground state (64 atoms, 18 k-points, further k-points of its own for the field's response, spin-polarised): 70 min on 16 vCPUs (AMD EPYC).", "Together these used 379 vCPU-hours."]}}